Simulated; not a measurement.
{"formula": "TaMn3", "space_group": "P3m1", "property": "altermagnetism and spin splitting", "method": {"name": "r²SCAN", "program": "dft", "known_error": "Its classing of a given order agreed with a second analysis for all 137 antiferromagnets in our tests, so it is as sure as the calculated order and structure."}, "notes": ["The values leave out spin–orbit coupling.", "The remaining notes are on the crystal's structure and ground state.", "r²SCAN can give a metal moments that are too large, or that the real one lacks, and can choose the wrong order.", "r²SCAN's large moments on Mn made several metals' volumes over 5% too large in our tests."], "caution": "The crystal's structure or ground state is in some doubt; see the notes after the results.", "values": {"is_altermagnet": false, "largest_spin_moment_within_a_sphere_μB": 3.74}, "structure": {"cell": {"a": 4.95, "c": 7.933}, "sites": [["Ta", "1a", 0, 0, 0], ["Ta", "1a", 0, 0, 0.3623], ["Ta", "1b", "1/3", "2/3", 0.5069], ["Mn", "1b", "1/3", "2/3", 0.8663], ["Mn", "1c", "2/3", "1/3", 0.4319], ["Mn", "1c", "2/3", "1/3", 0.9317], ["Mn", "3d", 0.4948, 0.5052, 0.1815], ["Mn", "3d", 0.839, 0.161, 0.6842]], "relaxed_in": "r²SCAN", "starting_structure": "a calculated one, made by putting other elements into a structure from the Materials Project or the Crystallography Open Database and relaxing it with the learned potential PET-OMat"}, "ground_state": {"method": "r²SCAN", "program": "dft", "energy_above_hull_meV_per_atom": 27, "magnetic_order": "antiferromagnetic"}, "notes_on_the_results": {"notes": ["In the calculated order, spins are opposed in 2/3 of the Mn5–Mn5 pairs at 2.39 Å and in 2/3 of the Mn4–Mn4 pairs at 2.40 Å. An element's sites are numbered as they come in the structure. The real crystal's pattern can be another.", "It isn't an altermagnet, since a translation takes one spin's atoms to the other's, which makes the two spins' bands the same at every k-point. None of the orders that were searched is one.", "The remaining notes are on the crystal's structure and ground state.", "In its magnetic order, a distortion strains the crystal by up to 1.5% and shifts atoms by up to 0.09 Å, which is averaged out in the structure that is given."]}}